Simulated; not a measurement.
{"formula": "Tb2Co7B3", "space_group": "P6/mmm", "property": "electric field gradients and quadrupole couplings", "method": {"name": "r²SCAN", "program": "our DFT code", "known_error": "In our tests on 74 crystals, none a known magnet or with a U, 83 quadrupole couplings lay typically 10% from the measured ones, but small ones can be far off, and in four salts with nearly degenerate d orbitals Fe's Mössbauer splittings were mostly 1.6 to 3 times too large."}, "notes": ["The gradients are for atoms at rest. Vzz is the tensor's principal value of largest size. A coupling is the size of eQVzz/h, for the isotope's tabulated quadrupole moment Q (Stone, IAEA, INDC(NDS)-0833, 2021). A site's number counts its element's sites in the structure's order.", "The gradients are those of the magnetic state, whose order, uneven filling of the orbitals or slight distortion can give a site a gradient or an asymmetry that the structure's symmetry forbids. Where it makes a site's atoms differ, the largest is given. An NQR line leaves out the hyperfine field of that order, which would split it.", "In our tests on five metals of lanthanides with 4f in the core, each relaxed in both codes, our DFT code's and VASP's gradients at atoms other than the lanthanide and Pt differed by up to a quarter, and small ones and their asymmetries by more.", "Any hyperfine field from the 4f moments of Tb is left out.", "The remaining notes are on the crystal's structure and ground state.", "Tb is calculated as trivalent, with its 4f electrons held in the core, so their moment and levels are left out. Its PAW file is pslibrary's, regenerated with an added f projector that was set by agreement with VASP.", "r²SCAN puts the magnetic metals Cr, Fe and Co too low in energy beside many of their compounds, so one that has been made can seem unstable, most of all where that element is among its competing phases.", "r²SCAN can give a metal moments that are too large, or that the real one lacks, and can choose the wrong order."], "caution": "Some of these results are doubtful; see the notes after them.", "structure": {"cell": {"a": 5.035, "c": 12.586}, "sites": [["Tb", "1a", 0, 0, 0], ["Tb", "1b", 0, 0, 0.5], ["Tb", "2e", 0, 0, 0.2637], ["Co", "2c", "1/3", "2/3", 0], ["Co", "6i", 0.5, 0, 0.1535], ["Co", "6i", 0.5, 0, 0.3851], ["B", "2d", "1/3", "2/3", 0.5], ["B", "4h", "1/3", "2/3", 0.2707]], "relaxed_in": "r²SCAN", "starting_structure": "a calculated one from the Materials Project"}, "values": {"sites": {"Tb1": {"Vzz_1e21_V_per_m2": null}, "Tb2": {"Vzz_1e21_V_per_m2": null}, "Tb3": {"Vzz_1e21_V_per_m2": null}, "Co1": {"Vzz_1e21_V_per_m2": -4.91, "asymmetry": 0.0, "isotope": "59Co", "quadrupole_coupling_size_MHz": 49.9, "highest_NQR_line_MHz": 10.7}, "Co2": {"Vzz_1e21_V_per_m2": 0.98, "asymmetry": 0.18, "isotope": "59Co", "quadrupole_coupling_size_MHz": 9.94, "highest_NQR_line_MHz": 2.12}, "Co3": {"Vzz_1e21_V_per_m2": -2.65, "asymmetry": 0.97, "isotope": "59Co", "quadrupole_coupling_size_MHz": 27.0, "highest_NQR_line_MHz": 5.19}, "B1": {"Vzz_1e21_V_per_m2": -0.08, "asymmetry": 0.0, "Vzz_axis": "along c", "isotope": "11B", "quadrupole_coupling_size_MHz": 0.077, "highest_NQR_line_MHz": 0.039}, "B2": {"Vzz_1e21_V_per_m2": -0.3, "asymmetry": 0.0, "Vzz_axis": "along c", "isotope": "11B", "quadrupole_coupling_size_MHz": 0.297, "highest_NQR_line_MHz": 0.149}}}, "ground_state": {"method": "r²SCAN", "program": "our DFT code", "energy_above_hull_meV_per_atom": 38, "magnetic_order_without_4f_moments": "ferromagnetic"}, "notes_on_the_results": {"notes": ["In 10²¹ V/m², Vzz comes out as +11.7 (asymmetry 0.00) at Tb1, +35.8 (asymmetry 0.00) at Tb2 and +24.1 (asymmetry 0.00) at Tb3. That isn't given as a value, since the 4f electrons are frozen as a round shell, which leaves out their own gradient.", "By Löwdin's projections, B1's p orbital along the axis of Vzz holds 0.90 electrons, and the two across it 0.93 each on average; B2's p orbital along the axis of Vzz holds 0.96 electrons, and the two across it 0.92 each on average. These counts move charge from anions to cations, so they compare only between sites with like neighbours, and to about 0.03 electron. In our tests an imbalance of under 0.2 electron followed the gradient poorly.", "At Co1, Co2 and Co3, a coarser mesh of k-points may change the gradient by up to a quarter, or by 0.04 × 10²¹ V/m² where it is small.", "Where the asymmetry is near 1, Vzz's sign and axis say little."]}, "run_times": {"this_property": ["Our DFT code, r²SCAN single point with electric field gradients, 2 runs (24 atoms, spin-polarised): 55 s (400 k-points) and 91 s (845 k-points) on 16 vCPUs (AMD EPYC).", "Our DFT code, r²SCAN single point (24 atoms, 400 k-points, spin-polarised): 69 s on 16 vCPUs (AMD EPYC).", "Together these used 57 vCPU-minutes."]}}